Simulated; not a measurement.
{"formula": "C12H14I6N2", "space_group": "P-1", "property": "effective masses", "method": {"name": "r²SCAN+rVV10 without spin–orbit coupling or phonons, as the bare bands' conductivity masses, averaged over each edge's carriers at 300 K", "program": "The DFT code and BoltzTraP2 26.3.1", "known_error": "We have no test on crystals of molecules or on bands as narrow as its electrons', whose masses depend strongly on the functional, and whose real carriers often hop as small polarons."}, "notes": ["A carrier's mass is the harmonic mean over directions.", "The distance to the next band is the least at one k-point, among the states within 0.1 eV of the edge.", "Spin–orbit coupling on its heavy atoms can change the masses markedly.", "Coordinates of k are in the reciprocal axes of the conventional cell.", "The remaining notes are on the crystal's structure and ground state.", "With spin–orbit coupling a gap in r²SCAN+rVV10 is usually too narrow, so it needn't be nearer the real one than the gap without."], "caution": "The crystal's structure or ground state is in some doubt; see the notes after the results.", "structure": {"cell": {"a": 7.592, "b": 7.626, "c": 9.363, "alpha": 94.34, "beta": 85.97, "gamma": 107.68}, "sites": [["C", "2i", 0.0199, 0.0408, 0.4297], ["C", "2i", 0.0774, 0.9117, 0.7995], ["C", "2i", 0.1162, 0.9956, 0.6713], ["C", "2i", 0.13, 0.2995, 0.0352], ["C", "2i", 0.1949, 0.1581, 0.3919], ["C", "2i", 0.2281, 0.2356, 0.2609], ["H", "2i", 0.0145, 0.2421, 0.9661], ["H", "2i", 0.1806, 0.9306, 0.878], ["H", "2i", 0.1455, 0.4449, 0.0626], ["H", "2i", 0.2553, 0.0852, 0.6518], ["H", "2i", 0.3092, 0.1924, 0.4619], ["H", "2i", 0.2582, 0.2858, -0.0177], ["H", "2i", 0.3623, 0.326, 0.2274], ["N", "2i", 0.0929, 0.2014, 0.1681], ["I", "2i", 0.2408, 0.5338, 0.709], ["I", "2i", 0.3139, 0.6948, 0.4276], ["I", "2i", 0.3958, 0.838, 0.1395]], "relaxed_in": "r²SCAN+rVV10", "starting_structure": "a measured one from the Crystallography Open Database"}, "values": {"electron_mass_mₑ": 4.8, "electron_masses_by_direction_mₑ": {"at 14° from b": 2.9, "at 19° from the normal to the ab plane": 4.5, "at 15° from the normal to the bc plane": 20}, "electron_density_of_states_mass_mₑ": 6.2, "effective_density_of_conduction_states_at_300_K_per_cm3": 3.8e+20, "conduction_bottom_at": "zone-boundary point k = (0, 0.5, −0.5)", "distance_to_the_next_conduction_band_eV": 0.37, "hole_mass_mₑ": 2.8, "hole_masses_by_direction_mₑ": {"at 10° from [111]": 2.0, "at 5° from [11−1]": 2.1, "at 12° from [1−10]": 11}, "hole_density_of_states_mass_mₑ": 2.9, "effective_density_of_valence_states_at_300_K_per_cm3": 1.2e+20, "valence_top_at": "zone-boundary point k = (0, 0.5, 0)", "distance_to_the_next_valence_band_eV": 0.13}, "ground_state": {"method": "r²SCAN+rVV10", "program": "dft", "energy_above_hull_meV_per_atom": 155, "magnetic_order": "none"}, "notes_on_the_results": {"notes": ["The remaining notes are on the crystal's structure and ground state.", "The crystal's relaxation moved far from the starting structure.", "Its volume ends 5% smaller than in the measured structure from which it began. The calculation leaves out thermal and zero-point expansion.", "In our tests on crystals of molecules, so narrow a gap in r²SCAN+rVV10 was typically 25 to 40% narrower than HSE06's, which may itself be too narrow."]}, "run_times": {"this_property": ["r²SCAN+rVV10 single point with band energies, 6 runs (34 atoms, 3×3×3 k-mesh): from 9 s (bands at 1 k-point) to 57 s (bands at 290 k-points) on 16 vCPUs (Intel Xeon), summing to 3.9 min.", "BoltzTraP2, band interpolation and Boltzmann transport (34 atoms, 6 bands, 574 irreducible k-points): 6 s on 4 vCPUs (AMD EPYC).", "Together these used 62 vCPU-minutes."]}}